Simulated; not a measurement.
{"material": "amorphous Si₅₅B₄₅ oxide", "family": "silicate glasses and oxynitrides", "design": {"base": "Si", "second": "B", "second_percent": 45, "third": null, "third_percent": 0, "fourth": null, "fourth_percent": 0, "nitrogen": 0}, "nominal_atomic_percent": {"B": 16.22, "O": 63.96, "Si": 19.82}, "method": "One cell of this glass, which learned potentials quenched from the melt and DFT then relaxed. One cell's values scatter about the glass's. Springs kept the hot anions from pairing. So fast a quench leaves more disorder than a real glass has, and the composition may really crystallise or unmix. VASP then calculated the cells in r²SCAN+rVV10 at one k-point, without spin. A cell counts as relaxed if no force is over 0.15 eV/Å. A learned potential proposes how the ions follow a strain or a field, and directions in which it slides are pinned. That can leave one cell's modulus a fifth too high. The moduli are Voigt's averages, an upper bound. Neighbours are counted within 1.32 times the cation's usual distance to its three nearest anions, and their means are over the cations. The mean bond length averages each kind of bond's median. The formation energy is from the elements' crystals and molecules, whose runs had their own cutoff and k-meshes, with no correction. The electrons' responses are plain r²SCAN's. The spectrum is of independent electrons on a finer mesh, with the empty bands raised by HSE06's shift. Tauc's line is fitted where α is 30,000 to 200,000 per cm, and no gap is given where it ends well below the cells' lowest transitions. The index is at 633 nm, from ε∞ in a finite field, with that spectrum's dispersion.", "check_against_measurements": {"summary": "Against measurements on dense films and bulk glasses of oxides and oxynitrides, this method's mean error, and its root-mean-square error in a change, were: density 1% low and 5% (45 cases); Young's modulus 18% low and 21% (29 cases); index 1% high and 3% (34 cases); dielectric constant κ 3% low and 37% (76 cases); Tauc gap 13% low and 23% (31 cases, and 1 with no value). Over amorphous materials of all sorts, they were 1% high and 2% for 50 bond lengths, and 1% high and 13% for 53 coordination numbers. No formation energy or thermal conductivity was compared.", "properties": {"density": {"bar": "met", "least_change_taken_as_resolved": "12%"}, "Young's modulus": {"bar": "missed, with an error in a change of 21% (23% among films), against a bar of 11% and 64% for predicting no change", "least_change_taken_as_resolved": "26%"}, "refractive index": {"bar": "missed, with an error in a change of 4.1% among films, against a bar of 3.5% and 19% for predicting no change", "least_change_taken_as_resolved": "7%"}, "dielectric constant κ": {"bar": "missed, with an error in a change of 37% (45% among films), against a bar of 15% and 90% for predicting no change", "least_change_taken_as_resolved": "57%"}, "Tauc gap": {"bar": "missed, with an error in a change of 23%, against a bar of 9% and 39% for predicting no change", "least_change_taken_as_resolved": "26%"}, "mean bond length": {"bar": "missed, with an error in a change of 2.7% among films, against a bar of 2% and 22% for predicting no change", "least_change_taken_as_resolved": "4%"}, "mean coordination number": {"bar": "missed, with an error in a change of 13% (15% among films), against a bar of 10% and 69% for predicting no change", "least_change_taken_as_resolved": "17%"}}}, "atoms_in_the_cell": {"B": 16, "O": 64, "Si": 20}, "density_g_per_cm3": 2.191, "youngs_modulus_gpa": 47.995, "mean_coordination": 3.583, "mean_bond_length_angstrom": 1.521, "formation_energy_ev_per_atom": -2.79, "static_dielectric_constant": 4.019, "refractive_index": 1.488, "tauc_gap_ev": 7.7, "bulk_modulus_gpa": 24.469, "shear_modulus_gpa": 20.457, "electronic_dielectric_constant": 2.19, "hse06_gap_between_levels_at_gamma_ev": 6.403, "failures": [], "structure_from_the_learned_potential": {"cubic_cell_side_angstrom": 11.094, "positions_angstrom": {"B": [[8.171, 3.875, 5.443], [0.443, 7.895, 8.076], [0.423, 6.465, 2.227], [4.073, 3.102, 6.728], [3.256, 6.955, 4.966], [5.12, 2.62, 2.932], [5.506, 2.6, 0.469], [7.699, 0.409, 6.276], [8.267, 1.919, 4.228], [4.804, 6.401, 6.862], [3.22, 2.884, 10.281], [7.387, 6.309, 0.378], [10.467, 4.37, 5.226], [5.597, 7.47, 1.848], [9.695, 7.352, 6.664], [10.654, 6.71, 4.432]], "O": [[6.673, 7.259, 0.999], [10.953, 7.245, 3.226], [6.123, 10.537, 4.268], [3.215, 2.046, 6.866], [8.381, 1.234, 3.069], [8.145, 9.665, 2.901], [11.08, 5.413, 4.638], [2.097, 10.295, 9.539], [5.645, 2.177, 1.726], [5.003, 3.383, 7.708], [3.839, 11.043, 5.435], [0.061, 5.444, 10.109], [4.016, 3.942, 5.657], [6.58, 0.691, 7.046], [2.152, 6.768, 5.926], [6.35, 9.246, 7.645], [8.721, 6.509, 0.036], [7.173, 8.367, 5.117], [8.938, 1.628, 9.749], [8.344, 10.307, 6.389], [5.057, 1.776, 3.995], [4.551, 6.986, 5.68], [11.027, 0.528, 8.838], [10.719, 6.973, 7.487], [6.836, 0.019, 9.567], [4.457, 3.076, 10.91], [0.045, 9.192, 8.19], [1.763, 0.258, 1.464], [4.681, 3.882, 3.042], [9.11, 4.015, 10.911], [8.22, 1.345, 5.459], [7.331, 4.099, 8.773], [11.008, 3.125, 5.123], [10.67, 5.592, 1.547], [4.493, 10.93, 8.611], [5.837, 8.347, 2.865], [3.857, 6.194, 7.842], [2.689, 8.89, 1.586], [6.778, 5.087, 0.085], [4.358, 6.957, 1.716], [1.729, 6.569, 1.922], [1.549, 4.946, 7.921], [6.056, 5.888, 7.211], [7.045, 3.756, 6.16], [3.28, 5.816, 4.004], [6.815, 2.473, 10.81], [1.597, 1.165, 4.876], [10.267, 10.883, 1.893], [1.686, 7.512, 8.446], [2.221, 3.424, 3.734], [8.545, 7.792, 7.249], [0.263, 2.004, 2.767], [8.233, 3.282, 4.184], [11.065, 1.651, 0.191], [2.938, 1.649, 9.792], [9.268, 4.543, 5.897], [1.756, 10.911, 7.054], [2.332, 3.907, 10.201], [3.043, 8.039, 4.011], [3.98, 10.873, 2.758], [7.947, 0.209, 0.776], [0.041, 3.083, 9.06], [3.975, 10.788, 0.172], [9.87, 7.395, 5.313]], "Si": [[2.972, 7.52, 2.469], [1.005, 2.459, 4.125], [9.959, 5.419, 0.114], [1.006, 4.36, 9.322], [6.036, 10.747, 8.191], [6.334, 4.328, 7.486], [3.529, 4.275, 4.144], [0.311, 0.907, 1.588], [6.851, 9.18, 3.766], [3.416, 0.085, 9.8], [7.693, 0.966, 10.503], [10.578, 1.749, 9.756], [2.294, 6.347, 7.467], [4.714, 0.186, 4.108], [2.598, 0.762, 6.077], [8.688, 11.008, 2.206], [7.592, 3.971, 10.338], [3.084, 10.421, 1.51], [7.563, 8.881, 6.598], [0.973, 10.493, 8.392]]}}, "structure_relaxed_by_dft": {"cubic_cell_side_angstrom": 11.006, "positions_angstrom": {"B": [[8.129, 3.814, 5.4], [0.409, 7.786, 8.093], [0.379, 6.441, 2.21], [4.0, 3.085, 6.698], [3.212, 6.962, 4.919], [5.149, 2.638, 2.984], [5.458, 2.579, 0.51], [7.667, 0.368, 6.211], [8.246, 1.871, 4.172], [4.794, 6.386, 6.783], [3.172, 2.879, 10.225], [7.303, 6.25, 0.346], [10.426, 4.335, 5.227], [5.529, 7.415, 1.818], [9.601, 7.247, 6.684], [10.574, 6.684, 4.435]], "O": [[6.618, 7.2, 0.994], [10.838, 7.22, 3.22], [6.148, 10.456, 4.246], [3.155, 2.016, 6.802], [8.317, 1.186, 3.01], [8.117, 9.521, 2.846], [0.012, 5.388, 4.629], [2.034, 10.226, 9.5], [5.653, 2.197, 1.771], [4.95, 3.347, 7.671], [3.851, 10.912, 5.42], [0.059, 5.426, 10.025], [3.923, 3.972, 5.665], [6.517, 0.664, 6.937], [2.13, 6.812, 5.914], [6.23, 9.129, 7.541], [8.628, 6.458, 10.975], [7.135, 8.233, 5.056], [8.824, 1.635, 9.628], [8.289, 10.164, 6.37], [5.068, 1.788, 4.042], [4.529, 6.981, 5.605], [10.896, 0.528, 8.712], [10.604, 6.842, 7.523], [6.741, 10.993, 9.45], [4.38, 3.036, 10.903], [11.0, 9.081, 8.168], [1.802, 0.352, 1.45], [4.732, 3.913, 3.102], [9.038, 3.956, 10.847], [8.235, 1.287, 5.403], [7.296, 4.052, 8.682], [10.993, 3.1, 5.128], [10.528, 5.558, 1.555], [4.399, 10.852, 8.482], [5.748, 8.304, 2.831], [3.865, 6.197, 7.786], [2.677, 8.877, 1.535], [6.698, 5.022, 0.073], [4.294, 6.892, 1.68], [1.675, 6.559, 1.869], [1.571, 4.904, 7.832], [6.038, 5.837, 7.104], [6.985, 3.675, 6.09], [3.179, 5.805, 3.978], [6.731, 2.426, 10.711], [1.617, 1.107, 4.786], [10.228, 10.774, 1.846], [1.67, 7.441, 8.459], [2.257, 3.365, 3.658], [8.43, 7.658, 7.249], [0.229, 2.024, 2.735], [8.215, 3.237, 4.134], [10.968, 1.653, 0.149], [2.888, 1.665, 9.685], [9.214, 4.484, 5.887], [1.728, 10.765, 6.985], [2.29, 3.906, 10.145], [2.997, 8.034, 3.953], [4.009, 10.832, 2.738], [7.893, 0.155, 0.728], [0.014, 3.086, 8.937], [3.988, 10.756, 0.148], [9.815, 7.361, 5.342]], "Si": [[2.921, 7.499, 2.412], [1.025, 2.428, 4.079], [9.864, 5.379, 0.104], [0.995, 4.344, 9.231], [5.938, 10.641, 8.072], [6.287, 4.275, 7.409], [3.504, 4.279, 4.126], [0.318, 0.931, 1.55], [6.818, 9.074, 3.722], [3.364, 0.107, 9.702], [7.604, 0.926, 10.384], [10.464, 1.752, 9.63], [2.295, 6.327, 7.434], [4.734, 0.192, 4.108], [2.58, 0.709, 6.02], [8.646, 10.874, 2.154], [7.53, 3.909, 10.249], [3.103, 10.401, 1.493], [7.481, 8.749, 6.549], [0.929, 10.385, 8.325]]}}, "run_times": ["melt and quench on the learned potential PET-MAD-S 1.6, 6 runs (97 to 100 atoms): 2,860 to 4,270 s each on 4 vCPUs (AMD EPYC, Intel Xeon).", "r²SCAN+rVV10 relaxation in VASP, 6 runs (97 to 100 atoms): 281 to 829 s each on 16 vCPUs (AMD EPYC, Intel Xeon).", "r²SCAN response to a field in VASP, 4 runs (97 to 100 atoms): 679 to 1,193 s each on 16 vCPUs (AMD EPYC, Intel Xeon).", "r²SCAN response to a field in VASP (again, by damped steps, as the Born charges had missed their sum rule), 3 runs (100 atoms): 1,005 to 2,899 s each on 16 vCPUs (AMD EPYC, Intel Xeon).", "r²SCAN+rVV10 force constants in VASP, 4 runs (97 to 100 atoms): 400 to 661 s each on 16 vCPUs (AMD EPYC).", "r²SCAN+rVV10 elastic constants in VASP, 6 runs (97 to 100 atoms): 642 to 1,083 s each on 16 vCPUs (AMD EPYC, Intel Xeon).", "HSE06 levels in VASP, 4 runs (97 to 100 atoms): 73 to 115 s each on 16 vCPUs (AMD EPYC, Intel Xeon).", "r²SCAN optical spectrum in VASP, 4 runs (97 to 100 atoms): 381 to 436 s each on 16 vCPUs (AMD EPYC, Intel Xeon)."]}